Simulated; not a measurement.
{"formula": "Na2Sc2TiSe6", "space_group": "C2/m", "property": "electric field gradients and quadrupole couplings", "method": {"name": "r²SCAN", "program": "dft", "known_error": "In our tests on 74 crystals, 83 quadrupole couplings of various elements lay typically 10% from the measured ones, and within 25% four times in five, though small ones can be far off."}, "notes": ["The gradients are for atoms at rest. Vzz is the tensor's principal value of largest size. A coupling is the size of eQVzz/h, for the isotope's tabulated quadrupole moment Q (Stone, IAEA, INDC(NDS)-0833, 2021). A site's number counts its element's sites in the structure's order."], "caution": "Some of these results are doubtful; see the notes after them.", "structure": {"cell": {"a": 6.63, "b": 11.413, "c": 7.344, "beta": 107.79}, "sites": [["Na", "4g", 0, 0.1697, 0], ["Sc", "4h", 0, 0.3326, 0.5], ["Ti", "2c", 0, 0, 0.5], ["Se", "4i", 0.2477, 0, 0.287], ["Se", "8j", 0.2339, 0.1596, 0.7148]], "relaxed_in": "r²SCAN", "starting_structure": "a calculated one from the Alexandria database"}, "values": {"sites": {"Na": {"Vzz_1e21_V_per_m2": -0.29, "asymmetry": 0.09, "Vzz_axis": "at 36° to its shortest bond (to Se)", "isotope": "23Na", "quadrupole_coupling_size_MHz": 0.732, "highest_NQR_line_MHz": 0.366}, "Sc": {"Vzz_1e21_V_per_m2": -0.4, "asymmetry": 0.91, "isotope": "45Sc", "quadrupole_coupling_size_MHz": 2.14, "highest_NQR_line_MHz": 0.418}, "Ti": {"Vzz_1e21_V_per_m2": -0.93, "asymmetry": 0.64, "isotope": "49Ti", "quadrupole_coupling_size_MHz": 5.54, "highest_NQR_line_MHz": 1.14}, "Se1": {"Vzz_1e21_V_per_m2": 4.49, "asymmetry": 0.23}, "Se2": {"Vzz_1e21_V_per_m2": 5.34, "asymmetry": 0.26}}}, "ground_state": {"method": "r²SCAN", "program": "dft", "energy_above_hull_meV_per_atom": 26, "magnetic_order": "none"}, "notes_on_the_results": {"notes": ["Where the asymmetry is near 1, Vzz's sign and axis say little.", "The remaining notes are on the crystal's structure and ground state.", "At its size, the gap in r²SCAN is typically 20 to 40% too narrow, by our tests, and can be under half the real one."]}, "run_times": {"this_property": ["r²SCAN single point with electric field gradients (11 atoms, 180 k-points): 47 s on 4 vCPUs (Intel Xeon)."]}}